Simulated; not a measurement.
{"formula": "Sr2NiAu", "space_group": "Amm2", "property": "electric field gradients and quadrupole couplings", "method": {"name": "r²SCAN", "program": "our DFT code", "known_error": "These runs use's own PAW data, which differ from the ground state's."}, "notes": ["The gradients are for atoms at rest. Vzz is the tensor's principal value of largest size. A coupling is the size of eQVzz/h, for the isotope's tabulated quadrupole moment Q (Stone, IAEA, INDC(NDS)-0833, 2021). A site's number counts its element's sites in the structure's order.", "Spin–orbit coupling is left out, which can move the gradients at and beside Au. In our tests it moved some heavy elements' by next to nothing, and Bi's in Bi₂Se₃ by over half."], "caution": "Some of these results are doubtful; see the notes after them.", "structure": {"cell": {"a": 4.431, "b": 4.41, "c": 11.332}, "sites": [["Sr", "2a", 0, 0, 0], ["Sr", "2b", 0.5, 0, 0.2824], ["Ni", "2a", 0, 0, 0.6959], ["Au", "2b", 0.5, 0, 0.5793]], "relaxed_in": "r²SCAN", "starting_structure": "a calculated one from the Alexandria database"}, "values": {"sites": {"Sr1": {"Vzz_1e21_V_per_m2": -2.72, "asymmetry": 0.15, "isotope": "87Sr", "quadrupole_coupling_size_MHz": 20.0, "highest_NQR_line_MHz": 3.33}, "Sr2": {"Vzz_1e21_V_per_m2": -2.23, "asymmetry": 0.84, "isotope": "87Sr", "quadrupole_coupling_size_MHz": 16.4, "highest_NQR_line_MHz": 2.58}, "Ni": {"Vzz_1e21_V_per_m2": 1.8, "asymmetry": 0.18, "isotope": "61Ni", "quadrupole_coupling_size_MHz": 7.06, "highest_NQR_line_MHz": 3.55}, "Au": {"Vzz_1e21_V_per_m2": 17.7, "asymmetry": 0.83, "Vzz_axis": "along b", "isotope": "197Au", "quadrupole_coupling_size_MHz": 234, "highest_NQR_line_MHz": 130}}}, "ground_state": {"method": "r²SCAN", "program": "our DFT code", "energy_above_hull_meV_per_atom": 86, "magnetic_order": "none"}, "notes_on_the_results": {"notes": ["By Löwdin's projections in our DFT code, Au's d orbitals hold 9.67 electrons, and dxy + dx²−y² − (dxz + dyz)/2 − dz² is −0.01, with z along the axis of Vzz. These counts move charge from anions to cations, so they compare only between sites with like neighbours, and to about 0.03 electron. A positive imbalance makes Vzz more positive, but uneven p orbitals, which aren't counted, often outweigh it.", "The gradient at Au is less sure than the known error says. Those of linear gold(I) were 11 to 38% too small, and those of square-planar gold(III) up to 1.9 mm/s off, most of all where the measured one is near zero.", "The gradient at Ni is less sure than the known error says. In our repeats of gradients over 0.3 × 10²¹ V/m² that passed our other checks, our DFT code's and VASP's sizes differed by over a quarter at 17 of 48 sites of Ni, against 4% of the sites of most other elements.", "At Sr1, Sr2 and Ni, a coarser mesh of k-points may change the gradient by up to a quarter, or by 0.04 × 10²¹ V/m² where it is small.", "Where the asymmetry is near 1, Vzz's sign and axis say little."]}, "run_times": {"this_property": ["Our DFT code, r²SCAN single point with electric field gradients (4 atoms, 9,600 k-points): 2.3 min on 4 vCPUs (Intel Xeon).", "Our DFT code, r²SCAN single point with electric field gradients on a coarser k-mesh as a check (4 atoms, 3,900 k-points): 2.4 min on 4 vCPUs (Intel Xeon).", "Our DFT code, r²SCAN single point (4 atoms, 1,944 k-points): 2.0 min on 4 vCPUs (Intel Xeon).", "Together these used 27 vCPU-minutes."]}}